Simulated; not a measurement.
{"kind": "the pinning of a ferroelectric domain wall by a point defect", "material": "Hf₀.₅Zr₀.₅O₂ (ordered, in planes that alternate along a)", "phase": "the polar orthorhombic phase (Pca2₁), with its long axis a, its polar and spacer layers of oxygen stacked along b, and its polar axis c. Its non-polar parent is taken as the cubic fluorite", "condition": "on its own relaxed lattice", "wall": "head-to-tail 90° wall on (011), a twin that exchanges b and c, by the operation (a,c,b)", "domains": "B is A under the operation (a,c,b) about a cation's site of the cubic fluorite. The tetragonal pattern is the oxygen columns' alternating shift along a.", "route": "As the wall moves, each oxygen stays within its own tetrahedron of cations.", "defect": "Y in place of Hf paired with a vacancy of O, with a charge of +1", "site": "at (0, 0, 0) and (0.25, −0.25, −0.25) of the non-polar parent's cell. The oxygen's site has 3 cation neighbours in A and 3 in B", "method": "Plane-wave PAW DFT at 0 K, with no applied field and no zero-point energy, in our DFT code, whose builds are named with the runs below. The main method is r²SCAN+rVV10, on whose forces the structures were relaxed. The periodic cell has 264 sites and two walls, and is 39 Å long. Its vectors are held at the clean cell's, midway through a step. The defect repeats every 8.9 Å along the wall, one to 75 Å², and every energy is for that area. A uniform background balances its charge, with no correction. Its images make a charged sheet, whose field can attract a wall that is more polarisable than a domain. One wall was put at 4 places, 3.6 Å apart. At each, the defect began on its own site, wherever the switching had carried that, and its diffusion wasn't searched. Deep in a domain the defect lies 11.9 Å or more from either wall. Each time DFT relaxed it, the learned potential PET-MAD then relaxed 11 shaken copies, and DFT tried the lowest other forms that it found, and those from the wall's other places, if any. PET-MAD also relaxed up to 24 starts each time with one nearby oxygen moved by about 1 Å. DFT tried up to three low forms from those, and any like forms from the other places, short of a hop, which lowered none of the structures. Switching carries one part of the defect along, and a wall that leaves it behind wasn't calculated. A wall's stated distance leaves out any slide or lean of under a fifth of a step. At its lowest place, the host's moves and any empty site count from a clean cell whose wall lies only about there, which can shift them by 0.1 Å or more. A climbing elastic band joins each place to the next. It began on the clean wall's path, and on another too where PET-MAD found a lower one from other orders of the moving rows. The values in r²SCAN, PBEsol, LDA and HSE06 are single points on the main method's structures, stretched to each one's own lattice, which tend to agree better than separate relaxations would. Our DFT code's energies are on a shifted 2×2×1 k-mesh, at a cutoff of 540 eV (510 in HSE06). Its search for lower electronic states was on for each of those points, which were closed shells, without spin.", "numerical_checks": "For 55 cases in AlN, GaN and ZnO, a cell of 1.5 or 2 times the area, with longer columns, changed 54 bindings by 0.012 eV on average (7% of their mean size, and 0.15 eV at most, though some under 0.04 eV rose by half or more), and one by 0.22 eV, or 46% (GaN's N vacancy with a charge of +3, which took another form in the wider cell). But the barrier through the defect, less the clean wall's, fell in 46 of the 47 that have one, on average by about 100% of its mean size, and in nine enough to change its sign. For three defects in PbTiO₃, at 2.25 times the area, those two changes were 27% and 87%. For six at HfO₂'s Pbca wall, at twice the area, they were 7% and 104%, and for a charged vacancy the second changed sign. At another of HfO₂'s (010) walls three bindings fell by 8 to 38%, most for a charged vacancy that had held the wall partway through a step. So barriers, and such bindings, hold only for the cell that is named. Other walls of fluorites, and the niobates, hadn't been compared so. In 16 cases VASP's bindings on the same structures differed by 4% on average. Three times as many shaken copies changed none of 15 defects in AlN, HfO₂ and PbTiO₃ by over 1 meV, but shakes can miss a lower form altogether. Only fluorites can have had such starts, and the method says if they did. ", "series": ["The head-to-tail 90° wall on (011), a twin that exchanges b and c, by the operation (a,c,b), moving so that each oxygen stays within its own tetrahedron of cations, in Hf₀.₅Zr₀.₅O₂ (ordered, in planes that alternate along a), on its own relaxed lattice, with a defect at (0, 0, 0) and (0.25, −0.25, −0.25) of the non-polar parent's cell, in a supercell of 264 sites, changing the defect", "The head-to-tail 90° wall on (011), a twin that exchanges b and c, by the operation (a,c,b), moving so that each oxygen stays within its own tetrahedron of cations, with Y in place of a cation paired with a vacancy of O, with a charge of +1, at (0, 0, 0) and (0.25, −0.25, −0.25) of the non-polar parent's cell, in a supercell of 264 sites, changing the crystal"], "lab_check": "No measured wall energy, barrier or binding energy was found for HfO₂ or ZrO₂, so these values are unchecked. Of the first twelve 180° walls calculated in Hf₀.₅Zr₀.₅O₂, the main method's lowest is the one that is locally Pbca, which is the one that has been imaged (PMC8814215). That is a weak test, since earlier calculations agree. A preprint's line scans find more La at two of HfO₂'s walls than in the domains (arXiv:2603.15041), and our mark, set beforehand, was that La paired with a vacancy binds by over 0.05 eV at more than half of the walls. It does so at four of the six that were calculated, one of them by only 0.07 eV, and the other two give no binding, since the vacancy hops. That too is weak, as it tests only a sign, and our rule for telling a hop was settled after those runs.", "doubts": ["Some of these results are doubtful; see the notes after them."], "frame": "The wall lies in the xy plane, with the domain A above it and B below, and a step moves it upwards, so that B grows. From the non-polar parent, A's cations are shifted against its anions towards +x, and B's towards −x, and at a 90° wall both towards +z as well. A row is a line of atoms along x.", "meanings": "The binding energy is how far the lowest of the wall's places lies below the defect deep in the domain that it prefers. It's about zero or negative for a defect that repels the wall. It's counted from the named site, and another may be far lower even in a domain. The highest climb is the largest rise from any place to a later one as the wall passes, where steps beyond those calculated are taken to have the clean barrier.", "binding_energy_eV": {"r²SCAN+rVV10": 0.635, "r²SCAN": 0.586, "PBEsol": 0.599, "LDA": 0.657, "HSE06": 0.582}, "energy_deep_in_B_less_that_deep_in_A_eV": {"r²SCAN+rVV10": 0.0, "r²SCAN": 0.0, "PBEsol": 0.0, "LDA": 0.001, "HSE06": -0.001}, "clean_wall's_barrier_eV": {"r²SCAN+rVV10": 0.067, "r²SCAN": 0.054, "PBEsol": 0.068, "LDA": 0.088, "HSE06": 0.041}, "highest_climb_to_pass_the_defect_upwards_and_downwards_eV": {"r²SCAN+rVV10": [0.702, 0.702], "r²SCAN": [0.64, 0.64], "PBEsol": [0.668, 0.667], "LDA": [0.746, 0.745], "HSE06": [0.623, 0.624]}, "agreement": "The methods agree on the sign of the defect's binding energy to the wall, and span 11% of the largest value. The methods agree on the sign of the highest climb to pass the defect, in the harder direction, less the clean wall's barrier, and span 11% of the largest value.", "as_the_wall_passes": {"states": ["defect deep in A", "wall 1.5 Å below the pair's middle", "defect deep in B"], "energies_eV": {"r²SCAN+rVV10": [0.0, -0.635, 0.0], "r²SCAN": [0.0, -0.586, 0.0], "PBEsol": [0.0, -0.599, 0.0], "LDA": [0.0, -0.657, 0.001], "HSE06": [0.0, -0.583, -0.001]}}, "in_r²SCAN+rVV10": {"clean_wall_energy_mJ_per_m2": 290, "single_domain": {"lattice_Å": {"a": 5.251, "b": 5.039, "c": 5.063}, "change_of_polarisation_as_the_wall_passes_by_Berry_phases_µC_per_cm2": 76.5}, "deep_in_A": {"Y in place of Hf": {"distances_to_the_nearest_counter_ions_Å": [2.12, 2.19, 2.23, 2.24, 2.26, 2.28, 2.95, 3.38], "Bader_charge": 2.22}, "a vacancy of O": {"distances_of_the_nearest_counter_ions_from_the_empty_site_Å": [2.27, 2.29, 2.36, 3.26]}, "from_the_first_part_to_the_second_Å": [-0.62, 0.62, -2.09], "furthest_move_of_a_host_atom": "O, by 0.40 Å"}, "deep_in_B": {"Y in place of Hf": {"distances_to_the_nearest_counter_ions_Å": [2.12, 2.19, 2.23, 2.24, 2.26, 2.28, 2.95, 3.38], "Bader_charge": 2.22}, "a vacancy of O": {"distances_of_the_nearest_counter_ions_from_the_empty_site_Å": [2.26, 2.29, 2.37, 3.26]}, "from_the_first_part_to_the_second_Å": [0.61, 0.62, -2.09], "furthest_move_of_a_host_atom": "O, by 0.40 Å"}, "at_the_lowest_of_the_wall's_places": {"Y in place of Hf": {"distances_to_the_nearest_counter_ions_Å": [2.12, 2.18, 2.22, 2.25, 2.26, 2.29, 2.9, 3.47], "Bader_charge": 2.22}, "a vacancy of O": {"distances_of_the_nearest_counter_ions_from_the_empty_site_Å": [2.17, 2.32, 2.56, 2.88]}, "from_the_first_part_to_the_second_Å": [-0.19, 0.73, -2.04], "furthest_move_of_a_host_atom": "O, by 0.40 Å"}}, "from_the_last_filled_level_to_the_first_empty_one_on_the_k-mesh_deep_in_A_deep_in_B_and_at_the_lowest_place_eV": {"about": "The charged sheet bends the bands across this cell, which can narrow these by 1 eV or more, and in a squat cell its images can widen them. So they're neither the crystal's gap nor a lone defect's level.", "r²SCAN+rVV10": [3.6, 3.61, 3.98], "HSE06": [4.67, 4.67, 5.07], "with_the_walls_and_no_defect": {"r²SCAN+rVV10": 4.63, "HSE06": 5.75}}, "structure_in_r²SCAN+rVV10": {"about": "The atoms within 3.9 Å of the first-named part of the defect at the lowest of the wall's places, in Å from it.", "atoms": ["Y 0.000 0.000 0.000", "O 1.775 -0.878 -0.748", "O -1.724 -1.309 -0.281", "O -0.113 1.188 1.875", "O 0.172 -1.559 1.611", "O 1.305 1.814 -0.326", "O -1.799 1.396 -0.237", "O -0.147 -1.645 -2.383", "Hf 0.139 -0.250 3.402", "Zr 1.772 2.390 1.725", "Zr -1.701 -2.551 1.614", "O 3.052 0.638 1.521", "O -1.854 -0.780 2.830", "Hf -3.492 -0.225 -0.197", "Zr -1.679 2.697 1.585", "Hf 3.611 -0.227 -0.189", "O 1.293 -3.424 -0.185", "Zr 1.718 -2.611 -1.963", "Zr -1.967 2.574 -1.931", "Zr 1.826 -2.861 1.772", "Zr 1.863 2.740 -1.982", "Zr -1.820 -2.848 -1.868"]}, "notes_on_the_results": {"doubts": ["The potential steps by 0.17 V at the wall, and the periodic cell distorts that, which can move this charged defect's energies by about 0.08 eV.", "At 3 of its places the flat wall was no minimum, and all or part of it moved with no barrier.", "The wall rested on only one side of the defect, so no band passes it, and the highest climb is only an estimate from the clean barrier."]}, "run_times": ["r²SCAN+rVV10 relaxation of the unit cell in our DFT code, with starts or steps proposed by the learned potential PET-MAD, and its Berry phases (12 atoms): 67 s on 8 vCPUs (AMD EPYC).", "r²SCAN+rVV10 relaxations and elastic bands of a clean wall in our DFT code, with starts or steps proposed by the learned potential PET-MAD and a rough term for long-range fields (132 atoms): 2,234 s on 16 vCPUs (AMD EPYC).", "r²SCAN+rVV10 single points in our DFT code, with a search for lower electronic states, 3 runs (132 to 264 atoms): 2,261 to 3,320 s each on 16 vCPUs (Intel Xeon).", "r²SCAN+rVV10 relaxations and elastic bands of the clean wall in the defect's cell, in our DFT code, with starts or steps proposed by the learned potential PET-MAD (264 atoms): 5,645 s on 32 vCPUs (Intel Xeon).", "r²SCAN+rVV10 relaxations of the defect with the wall at one place, in our DFT code, with starts or steps proposed by the learned potential PET-MAD, 6 runs (263 atoms): 601 to 1,122 s each on 16 vCPUs (AMD EPYC, Intel Xeon).", "r²SCAN+rVV10 relaxations in our DFT code, where the defect's forms at the wall's places differed, from each other's (263 atoms): 6,461 s on 16 vCPUs (Intel Xeon).", "a search by the learned potential PET-MAD for forms of the defect with one anion moved far, and r²SCAN+rVV10 relaxations in our DFT code of any low ones, 6 runs: 186 to 362 s each on 16 vCPUs (AMD EPYC, Intel Xeon).", "r²SCAN relaxation of the unit cell in our DFT code, with starts or steps proposed by the learned potential PET-MAD, and its Berry phases (12 atoms): 382 s on 8 vCPUs (Intel Xeon).", "r²SCAN single points in our DFT code, with a search for lower electronic states, 2 runs (263 to 264 atoms): 1,920 to 3,700 s each on 16 vCPUs (AMD EPYC, Intel Xeon).", "PBEsol relaxation of the unit cell in our DFT code, with starts or steps proposed by the learned potential PET-MAD, and its Berry phases (12 atoms): 91 s on 8 vCPUs (AMD EPYC).", "PBEsol single points in our DFT code, with a search for lower electronic states, 2 runs (263 to 264 atoms): 296 to 416 s each on 16 vCPUs (AMD EPYC).", "LDA relaxation of the unit cell in our DFT code, with starts or steps proposed by the learned potential PET-MAD, and its Berry phases (12 atoms): 161 s on 8 vCPUs (Intel Xeon).", "LDA single points in our DFT code, with a search for lower electronic states, 2 runs (263 to 264 atoms): 294 to 632 s each on 16 vCPUs (AMD EPYC).", "HSE06 relaxation of the unit cell in our DFT code, with starts or steps proposed by the learned potential PET-MAD (12 atoms): 289 s on 8 vCPUs (Intel Xeon).", "HSE06 single points in our DFT code, with a search for lower electronic states, 2 runs (263 to 264 atoms): 4,980 to 8,632 s each on 32 vCPUs (Intel Xeon)."]}